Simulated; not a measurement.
{"formula": "Zr2Ni", "space_group": "I4/mcm", "property": "a structure, formation energy and energy above competing phases from up to four learned potentials", "method": {"name": "a look by learned potentials, starting from the crystal as relaxed in r²SCAN", "program": "UPET 0.3.1; MACE 0.3.16; ASE 3.30", "run_in": "the learned potential PET-OMATPES", "as_run": ["Learned potentials relaxed the crystal again, with its symmetry kept, so the structure and all values here come from their relaxations and not from DFT's. They give no moments and no gap. This is PET-OMATPES's structure."], "in_general": "Up to four learned potentials, and not DFT, relax the crystal, its elements and its likeliest competing phases: PET-MAD 1.6 and PET-OMATPES, which learned r²SCAN, and PET-OMat and MACE-MPA-0, which learned PBE. The first that suits it gives the values. None has dispersion or tells magnetic orders apart. For nine in ten dense, nonmagnetic crystals, volume was within 1% of r²SCAN's, and energy above competing phases within 25 meV per atom. ASE relaxes each structure, and our own scripts compare their energies. A gas is taken as a solid, with a fixed correction to r²SCAN's gas in the potentials that learned that functional."}, "notes": ["potential | learned from | space group | volume (Å³ per atom) | formation energy (eV per atom) | height above the lowest mixture (meV per atom)", "Fixed settings of the potentials' relaxations of a crystal and its competing phases, unless a run says otherwise: BFGS moves the atoms and the cell together, in steps of up to 0.15 Å, until the forces are under 0.003 eV/Å or ten energies in a row lie within 0.04 meV per atom. It stops after 300 steps, or fewer in a cell of over 20 atoms, and has then settled only if its energy moved by under 2 meV per atom in the last fifth of those steps."], "caution": "Some of these results are doubtful; see the notes after them.", "values": {"volume_in_a_learned_potential_at_its_own_relaxed_structure_in_Å³_per_atom": 18.29, "formation_energy_in_a_learned_potential_at_its_own_relaxed_structures_in_eV_per_atom": -0.307, "energy_above_competing_phases_in_a_learned_potential_at_its_own_relaxed_structures_in_meV_per_atom": -2}, "structure": {"cell": {"a": 6.472, "c": 5.245}, "sites": [["Zr", "8h", 0.1644, 0.6644, 0], ["Ni", "4a", 0, 0, 0.25]], "relaxed_in": "r²SCAN", "starting_structure": "a measured one from the Crystallography Open Database"}, "notes_on_the_results": {"notes": ["Learned potentials relaxed the crystal again, with its symmetry kept, so the structure and all values here come from their relaxations and not from DFT's. They give no moments and no gap. This is PET-OMATPES's structure.", "Relaxed Zr₂Ni: space group I4/mcm, 6 atoms in the primitive cell, 18.29 Å³ per atom, 7.30 g/cm³", "{\"group\": \"I4/mcm\", \"cell\": {\"a\": 6.463, \"c\": 5.254}, \"sites\": [[\"Zr\", \"8h\", 0.1643, 0.6643, 0], [\"Ni\", \"4a\", 0, 0, 0.25]]}", "Neighbours: Zr has 4 Ni at 2.75 Å and 11 Zr at 3.00 to 3.42 Å. Ni has 2 Ni at 2.63 Å and 8 Zr at 2.75 Å.", "PET-OMATPES | r²SCAN | I4/mcm | 18.29 | −0.307 | −2", "PET-OMat | PBE | I4/mcm | 18.45 | −0.327 | −3", "MACE-MPA-0 | PBE | I4/mcm | 18.70 | −0.327 | −17", "Each potential's energies are on its own scale. It relaxed the elements too, and the listed phases that were likeliest to compete: 4 compounds of other formulas. In PET-OMATPES the energy above these competing phases is −2 meV per atom, which is the height above the mixture.", "PET-MAD is left out, since it learned from calculations without spin. Given the above, the following numbers count as no result, and can be far off. PET-MAD gave a volume of 18.54 Å³ per atom, a formation energy of −0.360 eV per atom and a height of −7 meV per atom above the lowest mixture.", "In PET-OMATPES, the lowest mixture is 67% ZrNi (from the Materials Project, space group Cmcm) and 33% elemental Zr (space group P6_3/mmc), by atoms. In PET-OMat and MACE-MPA-0, it is 67% Zr₃Ni (structure by analogy, space group Cmcm) and 33% ZrNi (from the Materials Project, space group Cmcm), by atoms. In PET-MAD, it is 83% Zr₇Ni₃ (from Alexandria, space group P6_3mc) and 17% ZrNi (from the Materials Project, space group Cmcm), by atoms.", "Relaxing the crystal took 11 steps in PET-OMATPES (from PET-OMat's result), 11 steps in PET-OMat and 10 steps in MACE-MPA-0."]}, "run_times": {"this_calculation": ["The learned potentials MACE-MPA-0, PET-MAD, PET-OMat and PET-OMATPES, relaxation in each, 9 runs: from 17 s (6 atoms) to 26 s (20 atoms) on 4 vCPUs (AMD EPYC), summing to 3.3 min."]}}